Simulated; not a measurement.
{"formula": "C10H14N2O6S2", "space_group": "P2_1/c", "property": "Bader charges", "method": {"name": "r²SCAN+rVV10, with Bader's analysis of the density", "program": "our DFT code", "known_error": "In our tests on over 100 crystals, our DFT code's and VASP's mean charges of an element differed by 0.01 e in the median, and by about 0.3 e at most, in perchlorates, where our DFT code's match a calculation with all the electrons."}, "notes": ["Sites are numbered by element in the order of the structure's list, and are given only where an element's atoms differ by 0.05 e or more.", "A Bader charge is not an oxidation state: in a salt it's usually smaller, and in an alloy it also counts how the atoms share the space.", "Our own script averages the atoms' charges, and gives any maximum of the density on a bond between two like atoms of a non-metal or metalloid to those atoms.", "The remaining notes are on the crystal's structure and ground state.", "In a crystal of molecules, the gap in r²SCAN+rVV10 was typically 35 to 45% narrower than by G₀W₀ in our tests."], "structure": {"cell": {"a": 11.277, "b": 7.194, "c": 7.899, "beta": 102.53}, "sites": [["C", "4e", 0.0026, 0.1767, 0.1255], ["C", "4e", 0.0626, 0.0266, 0.5257], ["C", "4e", 0.0919, 0.2033, 0.6017], ["C", "4e", 0.1205, 0.7275, 0.4218], ["C", "4e", 0.1522, 0.6016, 0.9956], ["H", "4e", 0.0267, 0.0412, 0.1817], ["H", "4e", 0.1859, 0.2431, 0.6449], ["H", "4e", 0.19, 0.6342, 0.3962], ["H", "4e", 0.3755, 0.0871, 0.2397], ["H", "4e", 0.3827, 0.1705, 0.0426], ["H", "4e", 0.3875, 0.563, 0.5796], ["H", "4e", 0.5055, 0.0684, 0.173], ["O", "4e", 0.3149, 0.1213, 0.4261], ["O", "4e", 0.3417, 0.0154, 0.7238], ["O", "4e", 0.3759, 0.6981, -0.0017], ["N", "4e", 0.4122, 0.0665, 0.1317], ["S", "4e", 0.3083, 0.5382, 0.041]], "relaxed_in": "r²SCAN+rVV10", "starting_structure": "a measured one from the Crystallography Open Database"}, "values": {"mean_charges_e": {"C": -0.05, "H": 0.33, "O": -1.41, "N": -1.21, "S": 3.39}, "charges_of_unlike_sites_e": {"C1": -0.02, "C2": 0.0, "C3": -0.02, "C4": -0.02, "C5": -0.2, "H1": 0.07, "H2": 0.09, "H3": 0.1, "H4": 0.52, "H5": 0.52, "H6": 0.51, "H7": 0.51}, "mean_basin_volumes_Å3": {"C": 10.7, "H": 3.9, "O": 17.3, "N": 16.4, "S": 5.2}}, "ground_state": {"method": "r²SCAN+rVV10", "program": "our DFT code", "energy_above_hull_meV_per_atom": 137, "magnetic_order": "none"}, "run_times": {"this_property": ["Our DFT code, r²SCAN+rVV10 single point with Bader charges (68 atoms, 60 k-points): 41 s on 16 vCPUs (AMD EPYC)."]}}